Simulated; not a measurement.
{"formula": "Y3PdPtAgIn3", "space_group": "P-6", "property": "relaxed structure and formation energy", "method": {"name": "r²SCAN", "program": "dft", "known_error": "On alloys and other crystals with few anions or none in our tests, it missed measured formation enthalpies by 0.05 eV per atom and volumes by 1.5% on average. Its competing phases and elements may have used any of our builds. Put on one zero, their energies agreed within 0.13 meV per atom in nine of ten, but about one magnetic run in fifty ended in another state."}, "notes": ["A learned potential took the relaxation's first steps, and DFT finished it. No distortion of lower symmetry was looked for, except any that an order of spins or orbitals brings, so the crystal may be unstable against one.", "The values with spin–orbit coupling rest on a further run, with no atom moved. All the others leave it out.", "The hull is built from a list of measured and predicted phases of these elements, in the same method. Most of those were relaxed by a learned potential and then loosely by DFT, which in a few left the potential's cell as it was.", "In our tests the cohesive energies of 22 transition metals missed by 0.4 eV per atom on average, and a compound carries its elements' errors in proportion.", "The states at the Fermi level are averaged over about 0.1 eV.", "Our list of phases has no other structure of this formula, so none was compared."], "values": {"formation_energy_eV_per_atom": -0.86, "energy_above_hull_meV_per_atom": 0, "cohesive_energy_eV_per_atom": 4.44, "band_gap_eV": 0.0, "states_at_fermi_level_per_eV_per_atom": 0.48, "unenhanced_sommerfeld_coefficient_mJ_per_K2_per_mol_of_atoms": 1.14, "density_g_per_cm3": 8.52, "volume_Å3_per_atom": 22.11, "magnetic_order": "none", "formation_energy_with_spin_orbit_eV_per_atom": -0.857, "band_gap_with_spin_orbit_eV": 0.0, "states_at_fermi_level_with_spin_orbit_per_eV_per_atom": 0.49, "dimensions_of_bonding": 3, "is_polar": false, "nearest_neighbours_Å": {"Ag–In": 2.82, "Pd–In": 2.86, "Pt–In": 2.93, "Y–Pt": 2.98}, "neighbours": {"Y": "2 Pt at 2.98 Å, 2 Pd at 3.06 Å, 6 In (2 at 3.15, 2 at 3.38 and 2 at 3.39 Å) and 1 Ag at 3.19 Å", "Pd": "3 In at 2.86 Å and 6 Y at 3.06 Å", "Pt": "3 In at 2.93 Å and 6 Y at 2.98 Å", "Ag": "6 In at 2.82 Å and 3 Y at 3.19 Å", "In": "2 Ag at 2.82 Å, 1 Pd at 2.86 Å, 1 Pt at 2.93 Å and 6 Y (2 at 3.15, 2 at 3.38 and 2 at 3.39 Å)"}, "shortest_distances_of_other_pairs_Å": {"In–In": 3.63, "Y–Y": 3.77, "Pd–Pd": 3.77, "Pt–Pt": 3.77, "Ag–Ag": 3.77}, "lowest_mixture_of_other_formulas": [{"formula": "Y3PdPt2In3", "space_group": "P-62m", "share_of_atoms": 0.5, "formation_energy_eV_per_atom": -1.072, "structure_is_from": "OQMD"}, {"formula": "Y3Pd2AgIn3", "space_group": "P-62m", "share_of_atoms": 0.25, "formation_energy_eV_per_atom": -0.776, "structure_is_from": "OQMD"}, {"formula": "YAgIn", "space_group": "P-62m", "share_of_atoms": 0.25, "formation_energy_eV_per_atom": -0.513, "structure_is_by_analogy": true}], "energy_above_that_mixture_meV_per_atom": -2}, "structure": {"cell": {"a": 7.812, "c": 3.765}, "sites": [["Y", "3j", 0.0794, 0.3412, 0], ["Pd", "1b", 0, 0, 0.5], ["Pt", "1d", "1/3", "2/3", 0.5], ["Ag", "1e", "2/3", "1/3", 0], ["In", "3k", 0.3953, 0.327, 0.5]], "relaxed_in": "r²SCAN", "before_relaxation": {"source": "a calculated one from the Open Quantum Materials Database", "space_group": "P-6", "cell": {"a": 7.828, "c": 3.823}, "sites": [["Y", "3j", 0.0802, 0.341, 0], ["Pd", "1b", 0, 0, 0.5], ["Pt", "1d", "1/3", "2/3", 0.5], ["Ag", "1e", "2/3", "1/3", 0], ["In", "3k", 0.3952, 0.3268, 0.5]]}}, "notes_on_the_results": {"notes": ["The formation energy is relative to hcp Y (ferromagnetic in r²SCAN, unlike the real metal; the moments lower that metal by about 40 meV per Y atom), fcc Pd (ferromagnetic in r²SCAN, unlike the real metal; the moments lower that metal by about 10 meV per Pd atom), fcc Pt, fcc Ag and tetragonal In.", "No lower state came from starting with parallel or opposed spins."]}, "run_times": {"relaxation_and_ground_state": ["The learned potential PET-MAD, first guess at the structure, which DFT may not use (9 atoms): 12 s on 4 vCPUs (Intel Xeon).", "r²SCAN single point, 8 runs (9 atoms): from 10 s (225 k-points, light settings) to 27 s (225 k-points, spin-polarised, light settings) on 4 vCPUs (AMD EPYC), summing to 2.5 min.", "r²SCAN single point, 5 runs (spin-polarised, light settings): from 12 s (18 atoms, 5×5×5 k-mesh) to 53 s (18 atoms, 162 k-points) on 16 vCPUs (AMD EPYC), summing to 2.5 min.", "r²SCAN relaxation, 2 runs (9 atoms): 14 s (250 k-points, 5 steps) and 18 s (637 k-points, 6 steps) on 16 vCPUs (AMD EPYC).", "r²SCAN single point with band energies (9 atoms, 275 k-points, bands at 152 k-points): 14 s on 16 vCPUs (AMD EPYC).", "r²SCAN single point with density of states (9 atoms, 128 k-points, 1,024-point k-mesh for the density of states): 11 s on 16 vCPUs (AMD EPYC).", "r²SCAN+SOC single point with density of states (9 atoms, 128 k-points, 1,024-point k-mesh for the density of states): 27 s on 16 vCPUs (AMD EPYC).", "Together these used 74 vCPU-minutes."]}}